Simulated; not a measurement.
{"formula": "CuHg2InS4", "space_group": "Pmn2_1", "property": "point defect", "of": {"defect": "S vacancy", "site": ["S", "2a", 0, 0.1577, 0.6538]}, "method": {"name": "r²SCAN supercell at one k-point, searched from several starting structures in PBEsol, corrected for its size, and set against HSE06's band edges", "program": "VASP 6.6.1, with our DFT code for the band edges and the permittivity, and pydefect 0.10.1 for the correction", "known_error": "Seven anion vacancies' levels were 0.6 eV from measured ones on average; formation energies were 0.5 eV off for Schottky and Frenkel pairs, nearly all in halides, and a like calculation of neutral oxygen vacancies was 0.8 eV off; those tests had no host whose gap r²SCAN closes."}, "notes": ["The remaining notes are on the crystal's structure and ground state.", "r²SCAN puts Cu's and Ag's filled d levels too high, so such a compound's gap is typically 0.6 to 1.1 eV too narrow, and can close."], "caution": "Some of these results are doubtful; see the notes after them.", "structure": {"cell": {"a": 8.022, "b": 7.059, "c": 6.648}, "sites": [["Cu", "2a", 0, 0.1621, 0], ["Hg", "4b", 0.2488, 0.3318, 0.4942], ["In", "2a", 0, 0.8377, 0.4979], ["S", "2a", 0, 0.1577, 0.6538], ["S", "2a", 0, 0.8601, 0.1239], ["S", "4b", 0.2359, 0.3202, 0.1069]], "relaxed_in": "r²SCAN", "starting_structure": "a calculated one from the Alexandria database"}, "values": {"host_band_gap_eV": 0.72, "stable_charges": [2, 0], "further_charges_may_be_stable": true, "transition_levels": [{"charges": "+2/0", "above_valence_band_eV": 0.28, "below_conduction_band_eV": 0.44}], "formation_energy_with_fermi_level_at_valence_band_top_eV": {"+2": 0.59, "0": 1.16, "-1": 2.36}, "formation_energy_with_fermi_level_in_mid_gap_eV": 1.16, "growth_for_these_energies": {"favours_the_defect": "most", "chemical_potentials_from_elements_at_0_K_eV": {"S": -0.48}, "in_equilibrium_with": ["the phases into which the crystal would decompose, in its place", "elemental Hg", "solid HgS from the Materials Project"]}, "opposite_growth": {"chemical_potentials_from_elements_at_0_K_eV": {"S": -0.19}, "in_equilibrium_with": ["the phases into which the crystal would decompose, in its place", "solid HgS from the Materials Project", "solid CuInS₂ from the Materials Project", "solid HgIn₂S₄ from the Materials Project", "solid Cu₂InS₃ from Alexandria"], "adds_to_formation_energy_eV": 0.29}}, "ground_state": {"method": "r²SCAN", "program": "our DFT code", "energy_above_hull_meV_per_atom": 15, "magnetic_order": "none"}, "notes_on_the_results": {"notes": ["Charges from +2 to −2 were calculated, in a supercell of 48 atoms whose images lie 9.7 Å apart. There, at one mean-value k-point, away from Γ, VASP relaxed 16 defect structures with PBEsol, and then, with r²SCAN, the best at each charge that the defect held. A relaxation stops, often at its first step in the second functional, once it is predicted to gain under 4 meV more in the first or 8 meV in the second, and that gain is counted. One that runs out of steps may have up to 50 meV left. The size correction (after Kumagai and Oba) uses a static permittivity of 15.2 to 17.7 by axis, from our DFT code's perturbation theory with r²SCAN. That functional gives this crystal next to no gap, so the permittivity is a rough one, from a coarse k-mesh that avoids the points of high symmetry. Of three sites it is on the one that is lowest at a charge of +2, by 0.03 and 0.12 eV in PBEsol. Its other charges were started only there, and on another site its levels may differ.", "Aligned by the mean electrostatic potential, HSE06's valence-band top lies 0.53 eV below r²SCAN's, and its conduction-band bottom 0.18 eV above r²SCAN's, whose gap is 0.01 eV with the supercell's settings. Since its bands meet or nearly do, r²SCAN's edges needn't be the same states as HSE06's, so whatever rests on them is rough. Spin–orbit coupling is left out, and may narrow that gap by up to a few tenths of an eV. Unless it is said below, a deep level stays put while those edges move, so its depth changes by that edge's shift.", "The level (+2/0) is where those two charges cross, but the charge +1 may be stable between them, since not every starting structure settled in the search for a distortion that traps its electron. The charge of 0 may not be stable at all, since the state at a charge of +1 may lie lower. No negative state was found to be stable in the gap (though the crossing (0/−1) lies only 0.48 eV inside the conduction band).", "At a charge of +2, its nearest Cu (at first 2.30 Å away) moves about 0.6 Å outwards, its nearest In (at first 2.49 Å away) moves about 0.65 Å outwards, and its 2 nearest Hg (at first 2.57 Å away) move about 0.55 Å outwards. At a charge of 0, its nearest Cu (at first 2.30 Å away) moves about 0.6 Å outwards, its nearest In (at first 2.49 Å away) moves about 0.2 Å inwards, and its 2 nearest Hg (at first 2.57 Å away) move about 0.7 Å inwards.", "These energies put the crystal 15 meV per atom above its competing phases of other formulas, which is within the functional's error, so it is taken as level with them, which narrows the chemical potentials' range or fixes them.", "Not every starting structure settled in the search for a distortion that traps an electron at a charge of +2, so a lower state at a charge of +1 may have been missed.", "These further numbers aren't settled. By r²SCAN's own states, at +2, +1, 0, −1 and −2, (+2/+1) lies 0.01 eV inside the conduction band.", "With the Fermi level at the valence-band top, the formation energy is 3.70 eV at a charge of −2. By these runs that charge is never stable, and in a larger cell the defect may not keep it.", "The level (+2/0) lies inside r²SCAN's own valence band, and would leave the gap if it moved with that edge to HSE06's."]}, "run_times": {"this_property": ["Our DFT code, r²SCAN single point (16 atoms, 36 k-points): 11 s on 4 vCPUs (AMD EPYC 9R45).", "Our DFT code, HSE06 single point, 2 runs (16 atoms, 54 k-points): 1.8 to 2.6 min each on 16 vCPUs (AMD EPYC).", "Our DFT code, HSE06 single point with band energies (16 atoms, 54 k-points, bands at 4 k-points): 7.6 min on 16 vCPUs (AMD EPYC).", "Our DFT code, r²SCAN single point with band energies (16 atoms, 54 k-points, bands at 4 k-points): 28 s on 4 vCPUs (Intel Xeon 6975P-C).", "Our DFT code, r²SCAN DFPT permittivity and Born charges with their ground state (16 atoms, 36 k-points): 22 min on 4 vCPUs (AMD EPYC 9R45).", "Our DFT code, r²SCAN DFPT Γ-point phonons with their ground state (16 atoms, 36 k-points): 38 min on 16 vCPUs (AMD EPYC).", "pydefect, finite-size charge corrections, 17 runs: 2 to 3 s each on 4 vCPUs, summing to 35 s.", "Its runs, timed or not, include those on the perfect crystal, and any on an element, but not those behind its hull of competing phases."]}}